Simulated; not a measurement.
{"formula": "CH3CeO7S", "space_group": "P4_3", "property": "magnetic ground state among collinear orders", "method": {"name": "r²SCAN+U (U = 1 eV on Ce)", "program": "dft", "known_error": "On oxides and halides of Ce and uranium we have tested it on only two measured magnets, which are too few to give its error."}, "notes": ["The moments are spins alone, and a site's is that within a sphere whose radius is about 0.4 of its atom's shortest bond.", "This is the lowest state found from 11 collinear starts.", "The electrons with a U may settle in several states, and this is the lowest that a search found in this cell. The moment on Ce is the spin alone, without the orbital moment, which opposes the spin and is usually larger.", "In our tests on UO₂, CeO₂ and CeF₃, the gap in r²SCAN+U was about 1 to 3 eV too narrow (against the measured gaps in Chen and Kaltsoyannis, J. Phys. Chem. C 126, 11426, 2022; Lukens et al., Chemical Science, 2023; and Itoh et al., Journal of Luminescence, 2009)."], "caution": "Some of these results are doubtful; see the notes after them.", "structure": {"cell": {"a": 6.983, "c": 11.774}, "sites": [["Ce", "4a", 0.11, 0.3594, 0], ["H", "4a", 0.0098, 0.8434, 0.9582], ["H", "4a", 0.1743, 0.5952, 0.7734], ["H", "4a", 0.3745, 0.5373, 0.8188], ["C", "4a", 0.0961, 0.8496, 0.0359], ["S", "4a", 0.2502, 0.3865, 0.3087], ["O", "4a", 0.0117, 0.8538, 0.3239], ["O", "4a", 0.1298, 0.3396, 0.2096], ["O", "4a", 0.1309, 0.4626, 0.4009], ["O", "4a", 0.1403, 0.6968, 0.0856], ["O", "4a", 0.2113, 0.6541, 0.5993], ["O", "4a", 0.2426, 0.5621, 0.8424], ["O", "4a", 0.3943, 0.5345, 0.2767]], "relaxed_in": "r²SCAN+U (U = 1 eV on Ce)", "starting_structure": "a measured one from the Crystallography Open Database"}, "values": {"magnetic_order": "ferromagnetic", "kind_of_order_is_decided_in_this_method": false, "net_moment_μB_per_formula_unit": 1.0, "magnetisation_T": 0.081, "site_moments_μB": {"Ce": 0.95}}, "ground_state": {"method": "r²SCAN+U", "program": "dft", "energy_above_hull_meV_per_atom": 42}, "notes_on_the_results": {"notes": ["The lowest orders that were compared lie within 1 meV per magnetic atom of each other, so in this method the crystal would order only below about 10 K, if at all, unless other pairs of spins couple more strongly.", "The magnetic order is undecided, since the lowest states are too close to rank with confidence. One of them has a net moment of 0.5 μB per formula unit, and the values are for another."]}}